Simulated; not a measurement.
{"formula": "CaCrO3", "space_group": "P-1", "property": "refractive index and optical absorption", "method": {"name": "r²SCAN+U by independent particles, moved to HSE06's gap, without excitons, local fields, phonons or spin–orbit coupling", "program": "dft", "known_error": "We have no test on magnets, and in our tests on 54 other crystals with direct gaps over 1.2 eV, it missed the refractive index measured below the gap by 3% on average."}, "notes": ["The onsets share the error of HSE06's gap. In our tests on 44 magnetic insulators of 3d metals, HSE06 missed the measured gap, mostly an edge of absorption, by 0.7 eV on average, and was usually too wide.", "Coordinates of k are in the reciprocal axes of the conventional cell.", "The remaining notes are on the crystal's structure and ground state.", "r²SCAN+U can choose the wrong magnetic order, or give one to a crystal that really has none."], "caution": "Some of these results are doubtful; see the notes after them.", "values": {"refractive_index_at_long_wavelengths": 2.2, "electronic_permittivity": 4.86, "refractive_index_at_589_nm": 2.4, "refractive_index_at_589_nm_by_polarisation": {"at 55° from c": 2.1, "at 12° from b": 2.41, "at 33° from a": 2.65}, "birefringence_at_long_wavelengths": 0.334, "birefringence_at_589_nm": 0.544, "abbe_number": null, "onset_of_direct_absorption_at_1_per_μm_eV": 2.4, "onset_above_band_gap_eV": 0.06, "onset_of_direct_absorption_at_10_per_μm_eV": 2.47, "direct_absorption_at_589_nm_per_μm": 0, "efficiency_of_an_ideal_solar_cell_0.5_μm_thick_by_direct_absorption_percent": 13.9}, "structure": {"cell": {"a": 5.12, "b": 5.214, "c": 5.689, "alpha": 92.33, "beta": 113.9, "gamma": 118.86}, "sites": [["Ca", "2i", 0.2263, 0.3598, 0.0987], ["Cr", "2i", 0.1845, 0.8293, 0.5236], ["O", "2i", 0.0426, 0.98, 0.7199], ["O", "2i", 0.2505, 0.568, 0.7134], ["O", "2i", 0.3334, 0.8196, 0.2761]], "relaxed_in": "r²SCAN+U (U = 1 eV on Cr)", "starting_structure": "a calculated one from the Alexandria database"}, "ground_state": {"method": "r²SCAN+U", "program": "dft", "energy_above_hull_meV_per_atom": 97, "magnetic_order": "ferromagnetic"}, "notes_on_the_results": {"notes": ["Every transition is moved up by 1.66 eV, which makes the least direct gap 2.40 eV, as in HSE06. The band gap in HSE06 is 2.34 eV, and without phonons nothing is absorbed between the two.", "The transition across r²SCAN+U's least direct gap, at a point near k = (0.14, −0.48, 0.38), is weak: its Kane energy 2|p|²/m is 0.02 eV, as a mean over polarisations. No transition at that point up to 3.0 eV higher has a mean Kane energy of 1 eV. But absorption is strong just above that gap, so the transition across the least direct gap doesn't describe the edge.", "Some polarisation reaches 1 per μm at 2.40 eV, and at 2.55 eV all of them do, a spread of 0.15 eV. The first polarisation lies at 33° from a and the last at 49° from c, 90° apart.", "Up to 9 eV, the mean ε₂, smoothed by 0.1 eV, has peaks of 2.5 at 3.0 eV and 6.4 at 7.3 eV.", "The mean index rises by 0.0650 from 656 to 486 nm, for an Abbe number of 21.5, which doesn't count, since the crystal absorbs at or near those wavelengths.", "Sunlight (AM1.5G) offers 8.3 mA/cm² above the band gap of 2.34 eV, of which a film 500 nm thick on a mirror, with no reflection at its front, absorbs 7.4 by direct transitions. With only the radiative loss of a perfect absorber with that gap, a film's efficiency would be 13.9%. That is as uncertain as the absorption near the edge.", "The shift exceeds the gap that it corrects, so the strength of the absorption near the edge is uncertain. Where that absorption is strong, the index is uncertain too, even at long wavelengths. In a magnet one shift for all transitions is crude, and those within an ion's own shell, which colour many such crystals, are missing.", "The remaining notes are on the crystal's structure and ground state.", "Another structure of this formula, one from the Materials Project in space group Pnma, lies 52 meV per atom below the crystal.", "In our tests on oxides of tetravalent or pentavalent Cr, so narrow a gap in r²SCAN with a U was typically a quarter of HSE06's. So it may be several times too narrow, though the only one that we could set against measurement was too wide."]}, "run_times": {"this_property": ["HSE06 single point with band energies (10 atoms, 4×4×4 k-mesh, bands at 4 k-points, spin-polarised): 28 s on 16 vCPUs (AMD EPYC).", "r²SCAN+U single point with independent-particle optics (10 atoms, 384 k-points, 192-point k-mesh for the optics, 92 bands, k·p interpolation between the k-points, spin-polarised): 33 s on 16 vCPUs (AMD EPYC).", "r²SCAN+U single point with independent-particle optics (10 atoms, 384 k-points, 1 k-point for the optics, 34 empty bands, spin-polarised): 39 s on 16 vCPUs (AMD EPYC).", "Together these used 27 vCPU-minutes."]}}